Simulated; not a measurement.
{"material": "P-3m1 HfSe₂(0001) on I4/mmm XeF₂(101)", "family": "junctions of semiconductors and insulators", "design": {"substrate": "XeF2", "film": "HfSe2", "fit": 1}, "method": "One abrupt interface between two stoichiometric slabs in vacuum, at 0 K, with the film strained to the substrate. Indices are on the axes of each space group's standard setting. Each crystal was relaxed beforehand in r²SCAN+rVV10 in VASP. The learned potential PET-MAD ranked its faces and endings, and with D3 chose the arrangement, and but for magnetic metals and some other magnets set the film's thinning and inner displacements and each slab's far face, which DFT holds as they are. r²SCAN+rVV10 in our DFT code (PAW, 480 eV, dipole correction) relaxed up to 6 Å on each side of the interface, and the same atoms of each slab alone, for up to three pairs of endings. The values are those of the pair with the highest work of separation less the cost of its two cuts, which is the potential's less what the bare slabs gain in DFT. Band edges are those of the unstrained bulk crystals in HSE06, plus any spin–orbit shift from r²SCAN in VASP, lined up by the atoms' potentials in each slab's middle, and followed to the interface along any field there.", "check_against_measurements": {"summary": "The valence offsets were compared with published measurements on 103 pairs, whatever face was measured, and the conduction offsets on 40, many of them derived from measured gaps. They were 0.91 and 0.93 eV off (root mean square). Half of the valence offsets were within 0.38 eV, but 19 missed by over 1 eV, and the worst by 3.9 eV. Sorted afterwards, those with a face that is said to be made neutral by a partly filled plane, or with a warning of a field, did no better than predicting no change, and those with a gap of over 6 eV were about 1.2 eV off. The work and the dipole are unchecked. About a fifth of the library was added after this comparison: most of its magnets, ordered alloys and semimetals, every crystal of over 24 atoms, and those with Pr, Nd or a noble gas.", "properties": {"valence offset": {"bar": "missed, with a mean error in a change of 0.92 eV, against a bar of 0.35 and 1.76 for predicting no change", "least_change_taken_as_resolved": "0.95 eV"}, "conduction offset": {"bar": "missed, with a mean error in a change of 0.70 eV, against a bar of 0.35 and 1.42 for predicting no change", "least_change_taken_as_resolved": "0.95 eV"}}}, "known_limit": "Our DFT code often warns that a k-mesh, which is shifted off Γ, lacks the crystal's symmetry. For 107 bulk crystals with that warning, the HSE06 gaps were within 0.1 eV of VASP's. Its effect on the slabs is untested.", "warnings": ["Nothing tests how far the two crystals would react in time, or whether this interface could be grown. Other faces, endings or oxygen contents can give very different values."], "substrate": {"formula": "XeF2", "space_group": "I4/mmm", "lattice_lengths_A": [4.113, 4.113, 7.028], "face": "(101)", "cells_in_the_ending": 1, "outer_planes_before_relaxing": "F, Xe at 1.0 Å, F at 2.0 Å", "on_the_relaxed_bare_face": "each element's outermost atom lies at a depth of 0.0 Å for F and 1.0 Å for Xe", "hse06_gap_eV": 3.88, "r2scan_rvv10_gap_without_spin_orbit_coupling_eV": 2.94, "spin_orbit_coupling_included": true, "bare_ionisation_energy_eV": 8.46, "bare_electron_affinity_eV": 4.58}, "film": {"formula": "HfSe2", "space_group": "P-3m1", "lattice_lengths_A": [3.755, 3.755, 6.19], "face": "(0001)", "cells_in_the_ending": 1, "outer_planes_before_relaxing": "Se, Hf at 1.6 Å", "on_the_relaxed_bare_face": "each element's outermost atom lies at a depth of 0.0 Å for Se and 1.6 Å for Hf", "note": "The lattice lengths are the unstrained crystal's, and the bare levels the strained film's.", "hse06_gap_eV": 1.0, "r2scan_rvv10_gap_without_spin_orbit_coupling_eV": 0.78, "spin_orbit_coupling_included": true, "bare_ionisation_energy_eV": 5.78, "bare_electron_affinity_eV": 4.78}, "fit": "10 cells of HfSe₂(0001) on 7 of XeF₂(101), with [11-20] along [1-3-1], in 117.2 Å² and 246 atoms; the film is strained by −1.6% and −2.5% in the plane and +1.8% along its normal", "values": {"valence_offset_eV": 2.65, "conduction_offset_eV": -0.23, "work_of_separation_J_per_m2": 0.21, "shortest_distance_across_A": 3.06, "interface_dipole_eV": -0.03, "alignment": "straddling (type I), with the lower conduction edge in HfSe₂ and the higher valence edge in HfSe₂"}, "standard_errors": {}, "definitions": {"valence_offset_eV": "The film's valence edge less the substrate's.", "conduction_offset_eV": "The film's conduction edge less the substrate's.", "work_of_separation_J_per_m2": "The energy to part the interface into two relaxed slabs, with the film still strained.", "shortest_distance_across_A": "The shortest distance between an atom of the substrate and one of the film.", "interface_dipole_eV": "How far joining raises the film's levels against the substrate's, from where a common vacuum level puts them."}, "search": ["the learned potential PET-MAD, with D3's dispersion, relaxed 32 placings, and has a work of separation of 0.29 J/m² for this one", "XeF₂ ends, before relaxing and in one cell of its face, in F, Xe at 1.0 Å, F at 2.0 Å", "HfSe₂ ends, before relaxing and in one cell of its face, in Se, Hf at 1.6 Å"], "other_endings": [], "bonding": "shortest distance across 3.06 Å (Se–F, the film's atom first); contacts within 1.17 times their covalent radii and 0.7 Å of both atoms' shortest: none", "structure": {"cell_A": [[6.169, 4.071, 0.0], [-10.282, 12.214, 0.0], [0.0, 0.0, 60.48]], "symbols": "F Xe F F Xe F F Xe F F Xe F F Xe F F Xe F F Xe F F Xe F F Xe F F Xe F F Xe F F Xe F F Xe F F Xe F F Xe F F Xe F F Xe F F Xe F F Xe F F Xe F F Xe F F Xe F F Xe F F Xe F F Xe F F Xe F F Xe F F Xe F F Xe F F Xe F F Xe F F Xe F F Xe F F Xe F F Xe F F Xe F F Xe F F Xe F F Xe F F Xe F F Xe F F Xe F Se Hf Se Se Hf Se Se Hf Se Se Hf Se Se Hf Se Se Hf Se Se Hf Se Se Hf Se Se Hf Se Se Hf Se Se Hf Se Se Hf Se Se Hf Se Se Hf Se Se Hf Se Se Hf Se Se Hf Se Se Hf Se Se Hf Se Se Hf Se Se Hf Se Se Hf Se Se Hf Se Se Hf Se Se Hf Se Se Hf Se Se Hf Se Se Hf Se Se Hf Se Se Hf Se Se Hf Se Se Hf Se Se Hf Se Se Hf Se Se Hf Se Se Hf Se Se Hf Se Se Hf Se Se Hf Se Se Hf Se", "substrate_atoms": 126, "positions_from_the_learned_potential_A": [[-4.14, 15.62, 7.79], [-4.13, 13.9, 8.84], [-4.13, 12.16, 9.88], [-2.06, 13.75, 11.4], [-4.12, 16.1, 12.47], [-4.11, 14.37, 13.54], [-8.23, 11.8, 15.04], [-8.23, 10.05, 16.06], [-2.06, 12.38, 17.09], [-4.11, 13.88, 18.59], [-8.23, 12.13, 19.61], [-8.23, 10.39, 20.63], [-4.11, 15.95, 22.14], [-4.13, 14.23, 23.2], [-4.13, 12.51, 24.29], [-8.19, 10.02, 25.69], [-6.18, 12.34, 26.85], [-3.91, 14.66, 27.83], [-2.08, 11.55, 7.79], [-2.08, 9.83, 8.84], [-2.07, 8.08, 9.88], [-0.01, 9.68, 11.4], [-2.06, 12.03, 12.47], [-2.06, 10.3, 13.54], [-6.17, 7.73, 15.04], [-0.0, 10.05, 16.06], [-0.0, 8.31, 17.09], [-2.06, 9.81, 18.59], [-6.17, 8.06, 19.61], [-0.0, 10.39, 20.63], [-2.06, 11.88, 22.14], [-2.05, 10.16, 23.2], [-2.05, 8.44, 24.3], [-0.02, 10.02, 25.83], [-4.09, 8.26, 26.78], [-2.13, 10.67, 27.86], [-6.19, 11.55, 7.79], [-6.19, 9.83, 8.84], [-6.18, 8.08, 9.88], [-4.12, 9.68, 11.4], [-6.17, 12.03, 12.47], [-6.17, 10.3, 13.54], [-4.11, 11.8, 15.04], [-4.11, 10.05, 16.06], [-4.11, 8.31, 17.09], [-6.17, 9.81, 18.59], [-4.11, 12.13, 19.61], [-4.11, 10.39, 20.63], [-6.17, 11.88, 22.14], [-6.16, 10.16, 23.2], [-6.14, 8.43, 24.28], [-4.14, 10.04, 25.82], [-2.07, 12.37, 26.74], [-6.29, 10.57, 27.86], [-0.02, 7.48, 7.79], [-0.02, 5.76, 8.84], [-0.02, 4.01, 9.88], [2.05, 5.61, 11.4], [-0.0, 7.95, 12.47], [-0.0, 6.23, 13.54], [2.06, 7.73, 15.04], [2.06, 5.98, 16.06], [2.06, 4.24, 17.09], [-0.0, 5.73, 18.59], [2.06, 8.06, 19.61], [2.06, 6.31, 20.63], [-0.0, 7.81, 22.14], [-0.01, 6.09, 23.19], [-0.01, 4.36, 24.27], [2.04, 5.93, 25.72], [-2.09, 4.19, 26.78], [0.06, 6.51, 27.89], [-4.14, 7.48, 7.79], [-4.13, 5.76, 8.84], [2.04, 8.08, 9.88], [-2.06, 5.61, 11.4], [-4.12, 7.95, 12.47], [-4.11, 6.23, 13.54], [-2.06, 7.73, 15.04], [-2.06, 5.98, 16.06], [-2.06, 4.24, 17.09], [-4.11, 5.73, 18.59], [-2.06, 8.06, 19.61], [-2.06, 6.31, 20.63], [-4.11, 7.81, 22.14], [-4.12, 6.09, 23.2], [2.05, 8.44, 24.3], [-1.99, 5.95, 25.8], [0.02, 8.27, 26.84], [-4.02, 6.47, 27.78], [2.03, 3.41, 7.79], [2.04, 1.69, 8.84], [-8.24, 12.16, 9.88], [-6.17, 13.75, 11.4], [2.05, 3.88, 12.47], [2.06, 2.16, 13.54], [4.11, 3.66, 15.04], [-6.17, 14.13, 16.06], [-6.17, 12.38, 17.09], [2.06, 1.66, 18.59], [4.11, 3.99, 19.61], [-6.17, 14.46, 20.63], [2.06, 3.74, 22.14], [2.06, 2.02, 23.21], [-8.22, 12.52, 24.31], [-6.09, 14.1, 25.87], [0.06, 0.14, 26.82], [2.07, 2.47, 27.85], [-2.08, 3.41, 7.79], [4.09, 5.76, 8.84], [4.1, 4.01, 9.88], [-0.01, 1.53, 11.4], [-2.06, 3.88, 12.47], [4.11, 6.23, 13.54], [-0.0, 3.66, 15.04], [-0.0, 1.91, 16.06], [-0.0, 0.17, 17.09], [4.11, 5.73, 18.59], [-0.0, 3.99, 19.61], [-0.0, 2.24, 20.63], [-2.06, 3.74, 22.14], [4.12, 6.09, 23.2], [4.14, 4.36, 24.29], [-0.03, 1.9, 25.83], [2.05, 4.19, 26.75], [3.96, 6.5, 27.8], [1.02, 2.29, 52.69], [3.14, 2.42, 51.11], [1.97, 4.19, 49.52], [1.01, 2.3, 46.36], [3.13, 2.44, 44.77], [1.96, 4.21, 43.18], [1.01, 2.3, 40.06], [3.13, 2.44, 38.47], [1.96, 4.21, 36.88], [1.0, 2.32, 33.71], [3.11, 2.46, 32.11], [1.95, 4.24, 30.54], [0.81, 5.95, 52.69], [2.94, 6.09, 51.11], [1.76, 7.86, 49.52], [0.8, 5.97, 46.36], [2.93, 6.11, 44.77], [1.76, 7.87, 43.18], [0.8, 5.97, 40.06], [2.93, 6.11, 38.47], [1.76, 7.87, 36.88], [0.8, 5.99, 33.71], [2.93, 6.13, 32.11], [1.76, 7.9, 30.52], [4.1, 4.32, 52.69], [0.06, 0.39, 51.11], [-1.12, 2.16, 49.52], [4.09, 4.34, 46.36], [0.05, 0.41, 44.77], [-1.12, 2.17, 43.18], [4.09, 4.34, 40.06], [0.05, 0.41, 38.47], [-1.12, 2.17, 36.88], [4.09, 4.36, 33.7], [0.04, 0.41, 32.11], [-1.12, 2.2, 30.55], [-2.27, 3.92, 52.69], [-0.15, 4.05, 51.11], [-1.32, 5.82, 49.52], [-2.28, 3.93, 46.36], [-0.16, 4.07, 44.77], [-1.33, 5.84, 43.18], [-2.28, 3.93, 40.06], [-0.16, 4.07, 38.47], [-1.33, 5.84, 36.88], [-2.29, 3.95, 33.71], [-0.17, 4.09, 32.12], [-1.34, 5.86, 30.54], [-2.48, 7.58, 52.69], [-0.35, 7.71, 51.11], [-1.53, 9.49, 49.52], [-2.49, 7.59, 46.36], [-0.36, 7.73, 44.77], [-1.53, 9.5, 43.18], [-2.49, 7.59, 40.06], [-0.36, 7.73, 38.47], [-1.53, 9.5, 36.88], [-2.49, 7.61, 33.71], [-0.36, 7.75, 32.11], [-1.54, 9.52, 30.55], [-2.68, 11.24, 52.69], [-0.56, 11.38, 51.11], [-1.73, 13.15, 49.52], [-2.69, 11.26, 46.36], [-0.57, 11.4, 44.77], [-1.74, 13.16, 43.18], [-2.69, 11.26, 40.06], [-0.57, 11.4, 38.47], [-1.74, 13.16, 36.88], [-2.7, 11.29, 33.72], [-0.59, 11.42, 32.12], [-1.75, 13.19, 30.52], [0.61, 9.62, 52.69], [-3.44, 5.68, 51.11], [-4.61, 7.45, 49.52], [0.6, 9.63, 46.36], [-3.45, 5.7, 44.77], [-4.62, 7.46, 43.18], [0.6, 9.63, 40.06], [-3.45, 5.7, 38.47], [-4.62, 7.46, 36.88], [0.59, 9.65, 33.71], [-3.46, 5.72, 32.12], [-4.63, 7.5, 30.56], [-5.77, 9.21, 52.69], [-3.64, 9.34, 51.11], [-4.82, 11.12, 49.52], [-5.78, 9.22, 46.36], [-3.65, 9.36, 44.77], [-4.82, 11.13, 43.18], [-5.78, 9.22, 40.06], [-3.65, 9.36, 38.47], [-4.82, 11.13, 36.88], [-5.79, 9.26, 33.71], [-3.66, 9.38, 32.13], [-4.81, 11.15, 30.54], [-5.97, 12.87, 52.69], [-3.85, 13.01, 51.11], [-5.02, 14.78, 49.52], [-5.98, 12.89, 46.36], [-3.86, 13.03, 44.77], [-5.03, 14.79, 43.18], [-5.98, 12.89, 40.06], [-3.86, 13.03, 38.47], [-5.03, 14.79, 36.88], [-5.99, 12.91, 33.7], [-3.87, 13.05, 32.11], [-5.05, 14.81, 30.55], [-9.06, 10.84, 52.69], [-6.93, 10.97, 51.11], [-8.11, 12.74, 49.52], [-9.07, 10.85, 46.36], [-6.94, 10.99, 44.77], [-8.11, 12.76, 43.18], [-9.07, 10.85, 40.06], [-6.94, 10.99, 38.47], [-8.11, 12.76, 36.88], [-9.07, 10.88, 33.7], [-6.95, 11.01, 32.09], [-8.13, 12.78, 30.51]], "relaxed_positions_A": [[-4.14, 15.62, 7.79], [-4.13, 13.9, 8.84], [-4.13, 12.16, 9.88], [-2.06, 13.75, 11.4], [-4.12, 16.1, 12.47], [-4.11, 14.37, 13.54], [-8.23, 11.8, 15.04], [-8.23, 10.05, 16.06], [-2.06, 12.38, 17.09], [-4.11, 13.88, 18.59], [-8.23, 12.13, 19.61], [-8.23, 10.39, 20.63], [-4.11, 15.95, 22.14], [-4.13, 14.22, 23.17], [-4.15, 12.5, 24.2], [-8.2, 9.94, 25.6], [-6.19, 12.24, 26.82], [-3.95, 14.55, 27.71], [-2.08, 11.55, 7.79], [-2.08, 9.83, 8.84], [-2.07, 8.08, 9.88], [-0.01, 9.68, 11.4], [-2.06, 12.03, 12.47], [-2.06, 10.3, 13.54], [-6.17, 7.73, 15.04], [0.0, 10.05, 16.06], [0.0, 8.31, 17.09], [-2.06, 9.81, 18.59], [-6.17, 8.06, 19.61], [0.0, 10.39, 20.63], [-2.06, 11.88, 22.14], [-2.06, 10.16, 23.18], [-2.06, 8.44, 24.23], [-0.03, 9.92, 25.78], [-4.1, 8.16, 26.77], [-2.11, 10.58, 27.71], [-6.19, 11.55, 7.79], [-6.19, 9.83, 8.84], [-6.18, 8.08, 9.88], [-4.12, 9.68, 11.4], [-6.17, 12.03, 12.47], [-6.17, 10.3, 13.54], [-4.11, 11.8, 15.04], [-4.11, 10.05, 16.06], [-4.11, 8.31, 17.09], [-6.17, 9.81, 18.59], [-4.11, 12.13, 19.61], [-4.11, 10.39, 20.63], [-6.17, 11.88, 22.14], [-6.16, 10.15, 23.17], [-6.14, 8.42, 24.19], [-4.15, 9.93, 25.81], [-2.07, 12.29, 26.66], [-6.28, 10.48, 27.78], [-0.02, 7.48, 7.79], [-0.02, 5.76, 8.84], [-0.02, 4.01, 9.88], [2.05, 5.61, 11.4], [-0.0, 7.95, 12.47], [0.0, 6.23, 13.54], [2.06, 7.73, 15.04], [2.06, 5.98, 16.06], [2.06, 4.24, 17.09], [0.0, 5.73, 18.59], [2.06, 8.06, 19.61], [2.06, 6.31, 20.63], [0.0, 7.81, 22.14], [-0.01, 6.08, 23.17], [-0.01, 4.34, 24.19], [2.03, 5.82, 25.69], [-2.06, 4.1, 26.73], [0.06, 6.43, 27.79], [-4.14, 7.48, 7.79], [-4.13, 5.76, 8.84], [2.04, 8.08, 9.88], [-2.06, 5.61, 11.4], [-4.12, 7.95, 12.47], [-4.11, 6.23, 13.54], [-2.06, 7.73, 15.04], [-2.06, 5.98, 16.06], [-2.06, 4.24, 17.09], [-4.11, 5.73, 18.59], [-2.06, 8.06, 19.61], [-2.06, 6.31, 20.63], [-4.11, 7.81, 22.14], [-4.11, 6.08, 23.18], [2.05, 8.43, 24.22], [-1.97, 5.86, 25.75], [0.01, 8.17, 26.8], [-4.04, 6.38, 27.7], [2.03, 3.41, 7.79], [2.04, 1.69, 8.84], [-8.24, 12.16, 9.88], [-6.17, 13.75, 11.4], [2.05, 3.88, 12.47], [2.06, 2.16, 13.54], [4.11, 3.66, 15.04], [-6.17, 14.13, 16.06], [-6.17, 12.38, 17.09], [2.06, 1.66, 18.59], [4.11, 3.99, 19.61], [-6.17, 14.46, 20.63], [2.06, 3.74, 22.14], [2.06, 2.02, 23.18], [-8.21, 12.52, 24.23], [-6.11, 14.0, 25.84], [0.05, 0.03, 26.77], [2.05, 2.37, 27.78], [-2.08, 3.41, 7.79], [4.09, 5.76, 8.84], [4.1, 4.01, 9.88], [-0.01, 1.53, 11.4], [-2.06, 3.88, 12.47], [4.11, 6.23, 13.54], [0.0, 3.66, 15.04], [0.0, 1.91, 16.06], [0.0, 0.17, 17.09], [4.11, 5.73, 18.59], [0.0, 3.99, 19.61], [0.0, 2.24, 20.63], [-2.06, 3.74, 22.14], [4.12, 6.08, 23.18], [4.13, 4.35, 24.21], [-0.05, 1.8, 25.79], [2.04, 4.09, 26.74], [3.99, 6.41, 27.67], [1.02, 2.29, 52.63], [3.14, 2.43, 51.04], [1.97, 4.2, 49.46], [1.01, 2.31, 46.29], [3.13, 2.45, 44.7], [1.96, 4.21, 43.11], [1.01, 2.31, 39.99], [3.13, 2.45, 38.4], [1.96, 4.21, 36.81], [0.99, 2.31, 33.72], [3.11, 2.46, 32.13], [1.94, 4.23, 30.54], [0.81, 5.96, 52.63], [2.93, 6.09, 51.04], [1.76, 7.87, 49.46], [0.8, 5.97, 46.29], [2.92, 6.11, 44.7], [1.75, 7.88, 43.11], [0.8, 5.97, 39.99], [2.92, 6.11, 38.4], [1.75, 7.88, 36.81], [0.79, 5.98, 33.72], [2.91, 6.13, 32.13], [1.74, 7.89, 30.53], [4.1, 4.33, 52.63], [0.05, 0.39, 51.04], [-1.12, 2.17, 49.46], [4.09, 4.35, 46.29], [0.05, 0.41, 44.7], [-1.13, 2.18, 43.11], [4.09, 4.35, 39.99], [0.05, 0.41, 38.4], [-1.13, 2.18, 36.81], [4.08, 4.35, 33.72], [0.03, 0.42, 32.13], [-1.13, 2.19, 30.55], [-2.27, 3.92, 52.63], [-0.15, 4.06, 51.04], [-1.32, 5.83, 49.46], [-2.28, 3.94, 46.29], [-0.16, 4.08, 44.7], [-1.33, 5.84, 43.11], [-2.28, 3.94, 39.99], [-0.16, 4.08, 38.4], [-1.33, 5.84, 36.81], [-2.3, 3.95, 33.72], [-0.18, 4.09, 32.13], [-1.35, 5.85, 30.54], [-2.48, 7.59, 52.63], [-0.36, 7.72, 51.04], [-1.53, 9.49, 49.46], [-2.49, 7.6, 46.29], [-0.37, 7.74, 44.7], [-1.54, 9.51, 43.11], [-2.49, 7.6, 39.99], [-0.37, 7.74, 38.4], [-1.54, 9.51, 36.81], [-2.5, 7.61, 33.72], [-0.38, 7.75, 32.13], [-1.55, 9.51, 30.55], [-2.68, 11.25, 52.63], [-0.56, 11.39, 51.04], [-1.73, 13.16, 49.46], [-2.7, 11.27, 46.29], [-0.57, 11.41, 44.7], [-1.74, 13.17, 43.11], [-2.7, 11.27, 39.99], [-0.57, 11.41, 38.4], [-1.74, 13.17, 36.81], [-2.71, 11.28, 33.72], [-0.59, 11.41, 32.13], [-1.76, 13.18, 30.53], [0.61, 9.62, 52.63], [-3.44, 5.69, 51.04], [-4.61, 7.46, 49.46], [0.59, 9.64, 46.29], [-3.45, 5.71, 44.7], [-4.62, 7.47, 43.11], [0.59, 9.64, 39.99], [-3.45, 5.71, 38.4], [-4.62, 7.47, 36.81], [0.58, 9.64, 33.72], [-3.47, 5.72, 32.13], [-4.64, 7.49, 30.55], [-5.77, 9.22, 52.63], [-3.65, 9.35, 51.04], [-4.82, 11.12, 49.46], [-5.78, 9.23, 46.29], [-3.66, 9.37, 44.7], [-4.83, 11.14, 43.11], [-5.78, 9.23, 39.99], [-3.66, 9.37, 38.4], [-4.83, 11.14, 36.81], [-5.8, 9.25, 33.72], [-3.67, 9.38, 32.14], [-4.82, 11.15, 30.53], [-5.97, 12.88, 52.63], [-3.85, 13.01, 51.04], [-5.02, 14.79, 49.46], [-5.99, 12.9, 46.29], [-3.86, 13.03, 44.7], [-5.03, 14.8, 43.11], [-5.99, 12.9, 39.99], [-3.86, 13.03, 38.4], [-5.03, 14.8, 36.81], [-6.0, 12.9, 33.71], [-3.88, 13.05, 32.12], [-5.06, 14.82, 30.55], [-9.06, 10.84, 52.63], [-6.94, 10.98, 51.04], [-8.11, 12.75, 49.46], [-9.07, 10.86, 46.29], [-6.95, 11.0, 44.7], [-8.12, 12.76, 43.11], [-9.07, 10.86, 39.99], [-6.95, 11.0, 38.4], [-8.12, 12.76, 36.81], [-9.07, 10.86, 33.71], [-6.96, 11.01, 32.11], [-8.13, 12.78, 30.53]], "largest_force_eV_per_A": 0.116}, "notes_on_the_results": {"warnings": ["XeF₂ relaxed to a volume 9% under that of the measured structure from which it started."]}, "run_times": ["structure search with the learned potential PET-MAD and D3 (246 atoms): 1,067 s on 16 vCPUs (Intel Xeon).", "r²SCAN+rVV10 potentials and edges of a bulk crystal in our DFT code, 2 runs (3 atoms): 3 to 5 s each on 16 vCPUs (AMD EPYC).", "HSE06 band edges of a bulk crystal in our DFT code, 2 runs (3 atoms): 6 to 7 s each on 16 vCPUs (AMD EPYC).", "r²SCAN+rVV10 relaxation of a slab in our DFT code, 3 runs (120 to 246 atoms): 158 to 3,390 s each on 16 vCPUs (Intel Xeon).", "r²SCAN+rVV10 single point of a slab in our DFT code (246 atoms): 414 s on 60 vCPUs (AMD EPYC).", "r²SCAN+rVV10 single point of a slab in our DFT code, 2 runs (120 to 126 atoms): 123 to 246 s each on 16 vCPUs (Intel Xeon)."]}